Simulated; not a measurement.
{"formula": "FeCo3N", "space_group": "Pm-3m", "property": "relaxed structure and formation energy", "method": {"name": "r²SCAN", "program": "dft", "known_error": "On magnetic metals in our tests, it missed measured formation enthalpies by 0.08 eV per atom and volumes by 2% on average. Its competing phases and elements may have used any of our builds. Put on one zero, their energies agreed within 0.13 meV per atom in nine of ten, but about one magnetic run in fifty ended in another state."}, "notes": ["A learned potential took the relaxation's first steps, and DFT finished it. No distortion of lower symmetry was looked for, except any that an order of spins or orbitals brings, so the crystal may be unstable against one.", "The hull is built from a list of measured and predicted phases of these elements, in the same method. Most of those were relaxed by a learned potential and then loosely by DFT, which in a few left the potential's cell as it was.", "In our tests the cohesive energies of 22 transition metals missed by 0.4 eV per atom on average, and a compound carries its elements' errors in proportion.", "The states at the Fermi level are averaged over about 0.1 eV.", "Our list of phases has no other structure of this formula, so none was compared.", "r²SCAN can give a metal moments that are too large, or that the real one lacks, and can choose the wrong order.", "r²SCAN puts the magnetic metals Cr, Fe and Co too low in energy beside many of their compounds, so this crystal's energy above the hull may be too high."], "values": {"formation_energy_eV_per_atom": -0.008, "energy_above_hull_meV_per_atom": 84, "cohesive_energy_eV_per_atom": 4.73, "band_gap_eV": 0.0, "states_at_fermi_level_per_eV_per_atom": 0.65, "unenhanced_sommerfeld_coefficient_mJ_per_K2_per_mol_of_atoms": 1.53, "density_g_per_cm3": 7.98, "volume_Å3_per_atom": 10.27, "magnetic_order": "ferromagnetic", "kind_of_order_is_decided_in_this_method": true, "net_moment_μB_per_formula_unit": 7.99, "dimensions_of_bonding": 3, "is_polar": false, "nearest_neighbours_Å": {"Co–N": 1.86, "Fe–Co": 2.63}, "neighbours": {"Fe": "12 Co at 2.63 Å [cuboctahedron]", "Co": "2 N at 1.86 Å (180° apart), 4 Fe at 2.63 Å and 8 Co at 2.63 Å", "N": "6 Co at 1.86 Å [NCo₆ octahedron]"}, "shortest_distances_of_other_pairs_Å": {"Fe–Fe": 3.72}, "lowest_mixture_of_other_formulas": [{"formula": "Fe3Co4", "space_group": "I4/mmm", "share_of_atoms": 0.467, "formation_energy_eV_per_atom": -0.189, "structure_is_from": "Alexandria"}, {"formula": "Co", "share_of_atoms": 0.333}, {"formula": "N2", "space_group": "Pa-3", "share_of_atoms": 0.2, "formation_energy_eV_per_atom": -0.016, "structure_is_from": "the Materials Project"}], "energy_above_that_mixture_meV_per_atom": 84}, "structure": {"cell": {"a": 3.717}, "sites": [["Fe", "1a", 0, 0, 0], ["Co", "3c", 0, 0.5, 0.5], ["N", "1b", 0.5, 0.5, 0.5]], "relaxed_in": "r²SCAN", "before_relaxation": {"source": "a calculated one from the Alexandria database", "space_group": "Pm-3m", "cell": {"a": 3.742}, "sites": [["Fe", "1a", 0, 0, 0], ["Co", "3c", 0, 0.5, 0.5], ["N", "1b", 0.5, 0.5, 0.5]]}}, "notes_on_the_results": {"notes": ["The formation energy is relative to ferromagnetic bcc Fe, ferromagnetic fcc Co (lower in r²SCAN than its usual form) and N₂ molecules."]}, "run_times": {"relaxation_and_ground_state": ["The learned potential PET-OMat, first guess at the structure, which DFT may not use (5 atoms): 12 s on 4 vCPUs (AMD EPYC).", "r²SCAN single point, 13 runs: from 4 s (5 atoms, 686 k-points, spin-polarised, light settings) to 33 s (10 atoms, 432 k-points, spin-polarised, light settings) on 4 vCPUs, summing to 2.2 min.", "r²SCAN single point, 3 runs (spin-polarised): from 6 s (20 atoms, 256 k-points, light settings) to 19 s (20 atoms, 500 k-points) on 16 vCPUs (AMD EPYC), summing to 32 s.", "r²SCAN relaxation (5 atoms, 686 k-points, spin-polarised, 4 steps): 7 s on 4 vCPUs (AMD EPYC).", "r²SCAN relaxation, 5 runs (spin-polarised): from 6 s (10 atoms, 7×7×7 k-mesh, 6 steps) to 26 s (20 atoms, 196 k-points, 9 steps) on 16 vCPUs, summing to 76 s.", "r²SCAN single point (5 atoms, 686 k-points, spin-polarised, light settings): 14 s on 4 vCPUs (Intel Xeon).", "r²SCAN single point with band energies (5 atoms, 13×13×13 k-mesh, bands at 146 k-points, spin-polarised): 11 s on 4 vCPUs (Intel Xeon).", "Together these used 40 vCPU-minutes."]}}